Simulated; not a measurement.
{"material": "amorphous SiO₂/largely crystalline HfO₂ with an oxide layer of 50% Al and 50% Ho, at 10.9×10¹⁴ cations/cm²", "family": "thinner and thicker dipole layers between amorphous silica and largely crystalline hafnia", "design": {"dopant": "Al", "codopant": "Ho", "share": 50, "cations": 12}, "added_cations_1e14_per_cm2": {"Al": 5.44, "Ho": 5.44}, "method": "Learned potentials made this structure. NEP89 quenched the two films, and PET-MAD relaxed them, and then, with every mass set to 25 u, melted the middle of the stack at 5000 K, held it at 3200 K for 4.5 ps, cooled it to 1400 K in 9 ps and then to 100 K, and relaxed it. r²SCAN in our DFT code at 500 eV (PAW, Γ point, dipole correction) then relaxed it for up to 12 steps, towards 0.12 eV/Å. Atoms tagged 0 stayed where the potentials put them, and those tagged 2 moved as one body. The undoped stacks' and crystalline oxides' values were calculated beforehand in our DFT code, with the same PAW files. A threshold shift is the vacuum step of a blank, which is the same stack with a layer of HfO₂, less this stack's. The learned potential is poor for open 4f shells, so it melted Y in place of Ho, and only the DFT relaxation tells the two apart. There Ho is trivalent, with its 4f electrons held in the core, so their levels are left out of the gap. The blank's layer has as many cations as this one. What HSE06 adds to the blank is taken from a blank with eight. No cell was tested for whether bonds still join the silica to the hafnia.", "check_against_measurements": "At this dose the method failed its check. With La, Al and Y, mean shifts from the blank were 0.37 V off, where predicting no shift gives 0.29, though the three came out in the measured order. From the stack with no layer, which wasn't the check's zero, they were 0.20 V off. The measured values were interpolated or scaled from other doses, and the other elements and quantities are unchecked at this one. Measured with Al alone, in other stacks: +40 mV for each 10¹⁴/cm² (Suarez-Segovia et al., IEEE Electron Device Letters), and +0.12 V for 0.56 nm of its oxide (Zheng et al., IEEE Transactions on Electron Devices, 2022). No measured shift was compared for Ho.", "limits": "There is no silicon channel, gate metal or fixed charge, and the layer was put at the interface by hand. The potentials have no explicit long-range electrostatics. PET-MAD's energies favour large dipoles more than r²SCAN's do, so it probably exaggerates differences between layers. The slab's free faces can set its gap. The melt's height is fixed by an assumed volume for each oxide, which the added thickness mostly repeats.", "note": "This is one small glass. Its step scatters from glass to glass by 0.6 to 1.2 V, depending on the layer, so only the mean of many is a prediction. A state's shares are as our DFT code divides it among the atoms, and another division would give other shares.", "caution": "Some of these results are doubtful; see the notes after them.", "zero_of_the_shifts": "The blank only adds HfO₂ to HfO₂, which should shift nothing, yet its vacuum step lies 0.41 ± 0.05 V from that of the stack with no layer, for an unknown cause. So the zero of these shifts is unsure by about that much, and those from the blank were mostly more negative than the measured ones. This layer's mean shift is negative from the blank and positive from the stack with no layer, so the calculation doesn't show which way it moves a threshold.", "threshold_shift_of_all_cells_V": {"mean": -0.282, "standard_error": 0.087, "cells": 128, "mean_from_the_stack_with_no_layer": 0.128}, "r2SCAN": {"vacuum_step_hafnia_less_silica_eV": -1.766, "slab_gap_eV": 3.714, "highest_filled_state_shares": {"O": 0.95, "Si": 0.0, "Hf": 0.02, "Ho": 0.03, "Al": 0.0}, "lowest_empty_state_shares": {"O": 0.39, "Si": 0.0, "Hf": 0.61, "Ho": 0.0, "Al": 0.0}, "threshold_shift_V": 0.427, "largest_force_left_eV_per_angstrom": 0.098, "dopants": {"Al": {"effective_coordination_number": 4.23, "oxygen_bond_angstrom": 1.809, "share_of_its_oxygens_on_Si": 0.38, "share_of_its_oxygens_on_Hf": 0.5}, "Ho": {"effective_coordination_number": 5.24, "oxygen_bond_angstrom": 2.234, "share_of_its_oxygens_on_Si": 0.52, "share_of_its_oxygens_on_Hf": 0.36}}, "Si_O_Si_bridges": 40, "oxygens_on_one_Si": 16, "O_O_bonds": 0}, "structure_from_the_learned_potentials": {"cell_angstrom": [10.5, 10.5, 30.0], "elements": "O O O O O O O O O O Si O O Si O Si O Si Si Si O O Si O Si Si O O O O O O O O O Si Si Si Si O O O O Si Si Si Si O O O O O O Si O Si Si Si O Si Si O O O Si O O O O O O O Hf O O Hf O O O Hf Hf O Hf O Hf Hf Hf Hf O Hf O O Hf O O O Hf Hf Hf O O O O O O O O O O O O Hf Hf O Hf Hf O O O Hf O O Hf O O O O O Hf O O O O O O Hf O O Hf O O O O Hf Ho O Ho O Al O O O Al Ho O O Al O Ho Al Al O O O Al O Ho O O Ho O O O O", "tags": "000000101001100110010111001110000001011111110011010100101011101010111111111211222211112211212122112222211112221211221211111121212122122122112222111111111111111111111111111111", "positions_angstrom": [[5.554, 1.892, 6.234], [6.562, 4.452, 5.726], [10.26, 9.547, 7.671], [0.335, 1.472, 8.79], [4.855, 10.169, 7.598], [3.696, 0.195, 5.258], [9.023, 6.092, 11.881], [0.95, 10.071, 5.344], [10.238, 8.192, 12.794], [6.982, 8.707, 7.699], [5.445, 3.518, 6.528], [7.002, 2.308, 14.787], [2.482, 4.062, 14.615], [2.313, 3.588, 6.162], [0.058, 5.784, 7.937], [3.479, 7.499, 9.676], [2.461, 0.054, 12.063], [0.138, 5.9, 6.322], [1.889, 1.726, 8.394], [8.312, 1.727, 15.578], [4.656, 7.613, 8.503], [2.152, 6.69, 9.22], [1.275, 5.094, 14.236], [7.592, 3.492, 9.783], [2.177, 0.62, 5.718], [10.296, 10.442, 9.0], [6.515, 2.909, 12.335], [3.192, 9.063, 10.005], [9.069, 3.387, 11.821], [8.821, 9.131, 5.641], [3.919, 3.954, 6.07], [5.776, 3.847, 8.118], [0.394, 7.495, 5.972], [2.238, 0.575, 7.326], [6.264, 9.827, 5.458], [5.837, 8.737, 13.454], [7.304, 8.705, 6.086], [2.301, 10.337, 10.509], [0.596, 6.213, 9.395], [2.102, 1.508, 15.056], [8.716, 0.02, 9.255], [6.421, 5.785, 10.125], [4.124, 6.712, 10.923], [3.221, 2.695, 15.0], [7.601, 5.665, 6.168], [6.919, 4.729, 8.922], [7.667, 10.098, 10.389], [4.307, 8.433, 13.928], [7.612, 5.646, 7.79], [3.918, 2.831, 16.448], [9.173, 5.46, 5.721], [8.337, 8.828, 11.16], [2.057, 3.175, 7.709], [10.387, 9.056, 6.128], [0.759, 9.908, 10.171], [5.102, 0.3, 6.114], [5.643, 6.422, 11.461], [5.566, 8.991, 8.464], [0.321, 4.902, 10.326], [9.464, 7.688, 11.499], [7.698, 2.709, 11.219], [7.103, 7.134, 5.631], [0.245, 0.321, 16.865], [1.957, 2.213, 5.295], [9.973, 4.744, 11.71], [1.336, 4.87, 5.812], [6.175, 9.664, 9.854], [0.031, 5.371, 15.259], [5.681, 5.48, 12.744], [10.268, 7.426, 10.088], [2.711, 1.238, 9.72], [7.622, 1.047, 11.202], [6.216, 3.029, 20.261], [9.929, 3.789, 19.192], [8.462, 6.839, 20.959], [1.344, 7.182, 23.21], [0.022, 8.802, 19.292], [7.71, 4.419, 20.483], [8.344, 5.817, 24.686], [10.094, 4.517, 24.315], [4.846, 1.933, 23.213], [4.846, 5.814, 24.682], [9.909, 5.242, 20.573], [0.853, 2.993, 17.213], [1.114, 2.732, 19.32], [8.672, 8.066, 19.083], [6.592, 9.766, 24.312], [6.597, 4.521, 24.313], [2.995, 1.225, 18.697], [6.845, 10.217, 20.718], [6.592, 8.293, 22.92], [1.121, 4.1, 21.019], [1.343, 1.931, 23.214], [1.184, 6.563, 20.684], [1.343, 8.622, 24.735], [8.342, 0.564, 24.689], [4.597, 8.068, 19.098], [0.109, 10.228, 20.736], [10.092, 9.768, 24.313], [3.095, 3.043, 22.928], [10.094, 3.043, 22.927], [8.341, 8.623, 24.732], [4.847, 3.374, 24.739], [8.173, 0.125, 15.661], [1.436, 1.532, 21.064], [8.638, 9.479, 20.897], [5.927, 5.898, 18.572], [4.84, 0.564, 24.685], [10.094, 8.293, 22.923], [3.094, 8.294, 22.923], [4.96, 4.578, 20.778], [8.343, 7.181, 23.208], [2.87, 5.165, 20.754], [2.023, 9.16, 15.314], [4.843, 7.182, 23.208], [3.095, 4.517, 24.315], [10.229, 1.069, 19.31], [1.345, 5.813, 24.683], [7.568, 1.529, 20.582], [6.491, 6.094, 20.569], [9.853, 6.266, 18.729], [5.119, 5.669, 15.893], [1.363, 7.17, 18.564], [2.795, 3.856, 19.208], [8.345, 3.374, 24.739], [1.952, 9.498, 20.787], [10.091, 5.765, 22.727], [3.297, 6.501, 19.265], [8.344, 1.931, 23.215], [4.833, 1.758, 21.156], [1.343, 3.371, 24.742], [3.086, 0.516, 22.728], [5.474, 2.777, 18.479], [3.094, 5.766, 22.728], [10.09, 0.515, 22.73], [3.222, 0.482, 20.563], [4.843, 8.622, 24.736], [6.591, 0.516, 22.728], [6.791, 9.435, 16.574], [2.662, 8.758, 18.044], [1.341, 0.563, 24.687], [6.596, 5.766, 22.725], [6.597, 3.044, 22.926], [3.092, 9.769, 24.313], [3.275, 10.369, 13.895], [4.858, 9.875, 20.001], [9.573, 4.448, 17.083], [9.727, 2.26, 14.98], [1.389, 9.458, 16.945], [5.311, 0.259, 16.887], [5.244, 7.977, 17.154], [2.288, 6.053, 17.075], [5.996, 1.63, 13.427], [3.487, 7.298, 15.64], [8.49, 2.187, 17.164], [6.768, 8.452, 14.748], [4.449, 1.574, 17.668], [5.723, 10.404, 13.244], [6.438, 4.565, 14.438], [6.534, 6.408, 16.93], [9.239, 0.721, 17.908], [7.8, 7.677, 17.243], [0.617, 4.614, 12.846], [4.834, 7.183, 21.13], [0.62, 1.81, 15.965], [7.991, 10.028, 18.323], [4.074, 4.739, 17.743], [4.336, 2.116, 13.961], [6.654, 8.169, 19.702], [0.172, 7.682, 14.793], [7.651, 5.17, 16.18], [1.966, 6.558, 14.159], [0.326, 8.044, 16.944], [6.145, 7.884, 12.103]]}, "structure_after_r2SCAN": {"cell_angstrom": [10.5, 10.5, 30.0], "elements": "O O O O O O O O O O Si O O Si O Si O Si Si Si O O Si O Si Si O O O O O O O O O Si Si Si Si O O O O Si Si Si Si O O O O O O Si O Si Si Si O Si Si O O O Si O O O O O O O Hf O O Hf O O O Hf Hf O Hf O Hf Hf Hf Hf O Hf O O Hf O O O Hf Hf Hf O O O O O O O O O O O O Hf Hf O Hf Hf O O O Hf O O Hf O O O O O Hf O O O O O O Hf O O Hf O O O O Hf Ho O Ho O Al O O O Al Ho O O Al O Ho Al Al O O O Al O Ho O O Ho O O O O", "tags": "000000101001100110010111001110000001011111110011010100101011101010111111111211222211112211212122112222211112221211221211111121212122122122112222111111111111111111111111111111", "positions_angstrom": [[5.554, 1.892, 6.234], [6.562, 4.452, 5.726], [10.26, 9.547, 7.671], [0.335, 1.472, 8.79], [4.855, 10.169, 7.598], [3.696, 0.195, 5.258], [9.217, 6.084, 11.999], [0.95, 10.071, 5.344], [10.402, 8.264, 12.743], [6.982, 8.707, 7.699], [5.445, 3.518, 6.528], [7.24, 1.894, 14.414], [2.664, 3.753, 14.397], [2.313, 3.588, 6.162], [0.058, 5.784, 7.937], [3.484, 7.48, 9.669], [2.532, 0.005, 12.048], [0.138, 5.9, 6.322], [1.889, 1.726, 8.394], [8.512, 1.377, 15.278], [4.656, 7.613, 8.503], [2.153, 6.681, 9.214], [1.435, 4.761, 14.052], [7.659, 3.449, 9.678], [2.177, 0.62, 5.718], [10.296, 10.442, 9.0], [6.471, 2.939, 12.17], [3.205, 9.042, 9.99], [9.036, 3.393, 11.786], [8.821, 9.131, 5.641], [3.919, 3.954, 6.07], [5.776, 3.847, 8.118], [0.394, 7.495, 5.972], [2.238, 0.575, 7.326], [6.264, 9.827, 5.458], [5.993, 8.539, 13.243], [7.304, 8.705, 6.086], [2.318, 10.32, 10.5], [0.603, 6.211, 9.379], [2.333, 1.186, 14.871], [8.725, 0.067, 9.318], [6.421, 5.672, 10.144], [4.118, 6.654, 10.9], [3.419, 2.394, 14.772], [7.601, 5.665, 6.168], [6.919, 4.729, 8.922], [7.684, 10.056, 10.421], [4.49, 8.164, 13.711], [7.612, 5.646, 7.79], [4.104, 2.531, 16.228], [9.173, 5.46, 5.721], [8.411, 8.841, 11.214], [2.057, 3.175, 7.709], [10.387, 9.056, 6.128], [0.772, 9.901, 10.157], [5.102, 0.3, 6.114], [5.613, 6.289, 11.439], [5.566, 8.991, 8.464], [0.32, 4.883, 10.271], [9.566, 7.7, 11.522], [7.707, 2.722, 11.129], [7.103, 7.134, 5.631], [0.434, -0.048, 16.593], [1.957, 2.213, 5.295], [10.043, 4.677, 11.676], [1.336, 4.87, 5.812], [6.2, 9.641, 9.862], [0.216, 5.056, 15.089], [5.606, 5.408, 12.762], [10.259, 7.412, 10.068], [2.715, 1.224, 9.712], [7.552, 1.018, 11.292], [6.35, 2.603, 20.043], [10.012, 3.383, 18.882], [8.551, 6.408, 20.661], [1.406, 6.702, 22.898], [0.077, 8.398, 19.002], [7.818, 4.027, 20.178], [8.406, 5.336, 24.373], [10.156, 4.037, 24.002], [4.908, 1.453, 22.9], [4.908, 5.334, 24.37], [9.993, 4.807, 20.269], [0.966, 2.657, 16.902], [1.184, 2.315, 18.991], [8.757, 7.628, 18.86], [6.654, 9.286, 24.0], [6.659, 4.04, 24.0], [3.086, 0.808, 18.373], [6.99, 9.856, 20.314], [6.654, 7.813, 22.608], [1.201, 3.663, 20.712], [1.405, 1.451, 22.902], [1.268, 6.137, 20.396], [1.405, 8.142, 24.423], [8.404, 0.084, 24.377], [4.67, 7.648, 18.834], [0.165, 9.852, 20.405], [10.154, 9.288, 24.0], [3.157, 2.563, 22.616], [10.156, 2.563, 22.614], [8.403, 8.143, 24.42], [4.909, 2.893, 24.427], [8.405, -0.197, 15.727], [1.504, 1.107, 20.733], [8.715, 9.035, 20.633], [6.021, 5.493, 18.28], [4.902, 0.084, 24.372], [10.156, 7.813, 22.61], [3.156, 7.814, 22.61], [5.055, 4.138, 20.457], [8.405, 6.701, 22.895], [2.949, 4.713, 20.447], [2.266, 8.782, 15.111], [4.905, 6.702, 22.896], [3.157, 4.037, 24.002], [10.271, 0.657, 18.945], [1.407, 5.332, 24.371], [7.778, 1.182, 20.52], [6.568, 5.675, 20.274], [9.946, 5.868, 18.422], [5.242, 5.3, 15.661], [1.471, 6.793, 18.284], [2.888, 3.429, 18.891], [8.407, 2.894, 24.427], [1.999, 9.088, 20.496], [10.153, 5.284, 22.415], [3.376, 6.065, 18.984], [8.406, 1.451, 22.902], [4.925, 1.304, 20.846], [1.405, 2.891, 24.43], [3.148, 0.035, 22.416], [5.68, 2.251, 18.261], [3.156, 5.286, 22.416], [10.152, 0.035, 22.417], [3.298, 0.044, 20.244], [4.905, 8.142, 24.424], [6.653, 0.036, 22.416], [6.841, 9.091, 16.382], [2.777, 8.395, 17.887], [1.403, 0.083, 24.374], [6.658, 5.286, 22.413], [6.659, 2.564, 22.613], [3.154, 9.289, 24.001], [3.49, 10.095, 13.774], [4.953, 9.453, 19.705], [9.667, 4.085, 16.815], [9.934, 1.766, 14.623], [1.589, 9.114, 16.712], [5.331, -0.102, 16.515], [5.347, 7.606, 16.882], [2.481, 5.743, 16.753], [6.184, 1.378, 13.028], [3.682, 6.894, 15.278], [8.675, 1.947, 16.83], [6.957, 8.306, 14.513], [4.555, 1.209, 17.397], [5.815, 10.164, 12.972], [6.482, 4.192, 14.215], [6.654, 6.034, 16.671], [9.277, 0.311, 17.504], [7.889, 7.338, 17.011], [0.735, 4.284, 12.689], [4.884, 6.73, 20.828], [0.796, 1.431, 15.688], [7.944, 9.749, 18.204], [4.152, 4.415, 17.479], [4.556, 1.863, 13.745], [6.73, 7.728, 19.446], [0.382, 7.352, 14.584], [7.77, 4.839, 15.871], [2.104, 6.229, 13.872], [0.504, 7.712, 16.683], [6.314, 7.691, 11.91]]}, "notes_on_the_results": {"known_limit": "Where our DFT code holds a lanthanide's 4f shell in the core, it uses pslibrary's PAW files with an added f projector. That projector was set by agreement with VASP, so a repeat in VASP isn't wholly independent. "}, "run_times": ["melt and quench of 2 cells with the learned potential PET-MAD, 64 runs (174 atoms): 2,247 to 5,195 s each on 4 vCPUs (AMD EPYC, Intel Xeon).", "r²SCAN relaxation in our DFT code, 128 runs (174 atoms): 154 to 872 s each on 16 vCPUs (AMD EPYC, Intel Xeon).", "HSE06 single point in our DFT code, 4 runs (174 atoms): 819 to 1,365 s each on 16 vCPUs (AMD EPYC, Intel Xeon)."]}